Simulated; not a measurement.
{"formula": "BaRu2O6", "space_group": "P-31m", "property": "quasiparticle band gap", "method": {"name": "G₀W₀ from r²SCAN, without phonons or spin–orbit coupling", "program": "VASP 6.6.1", "known_error": "We have no test on such magnets, and in our tests on 16 magnetic insulators of 3d metals, G₀W₀ from r²SCAN missed the measured gap, mostly an optical one, by 0.35 eV on average and by 1.1 at worst, and was usually too narrow."}, "notes": ["Spin–orbit coupling on Ru could move the gap by tenths of an eV or more, either way.", "VASP gives the quasiparticle levels, in the ground state's magnetic order, and our own scripts extrapolate them in k-points and basis and interpolate them between k-points.", "Coordinates of k are in the reciprocal axes of the conventional cell.", "The remaining notes are on the crystal's structure and ground state.", "r²SCAN can choose the wrong magnetic order, or give one to a crystal that really has none."], "caution": "The crystal's structure or ground state is in some doubt; see the notes after the results.", "values": {"band_gap_eV": 1.3, "gap_type": "indirect, but nearly direct", "valence_top_at": "near k = (0.34, 0.33, 0.01)", "conduction_bottom_at": "Γ", "least_direct_gap_eV": 1.38, "least_direct_gap_at": "near k = (0.34, 0.33, 0.01)", "numerical_error_eV": 0.14, "band_gap_with_spin_orbit_eV": null, "band_gap_in_r²SCAN_eV": 0.9, "quasiparticle_weight_at_valence_top": 0.68, "quasiparticle_weight_at_conduction_bottom": 0.67}, "structure": {"cell": {"a": 5.248, "c": 5.636}, "sites": [["Ba", "1a", 0, 0, 0], ["Ru", "2d", "1/3", "2/3", 0.5], ["O", "6k", 0.385, 0, 0.3123]], "relaxed_in": "r²SCAN", "starting_structure": "a calculated one from the Open Quantum Materials Database"}, "ground_state": {"method": "r²SCAN", "program": "our DFT code", "energy_above_hull_meV_per_atom": 0, "band_gap_eV": 0.91, "magnetic_order": "antiferromagnetic"}, "notes_on_the_results": {"notes": ["By their charge within the atoms' spheres, at the nearest k-points that were calculated, the states at the top are 43% O p and 41% Ru d, and those at the bottom 65% Ru d and 16% O p. In these runs r²SCAN's own gap is 0.90 eV. The electrons' permittivity ε∞, in the RPA on r²SCAN's orbitals, is 5.9 on the finest mesh. The quasiparticles' weights Z are 0.68 at the top and 0.67 at the bottom.", "Convergence: meshes of 8 and 12 k-points, with the screening and the empty bands cut off at 100 eV, put the two edge states 1.40 eV apart. Extrapolating the mesh changes that by −0.08 eV, and extrapolating the basis by −0.01 eV. These steps are numerical, and only their sum is G₀W₀'s gap. The basis's effect was found on a coarse mesh, with cutoffs of up to 400 eV, and carried to these states by a fit on their orbitals. The gap's numerical error is about ±0.14 eV, mostly from the k-mesh.", "With spin–orbit coupling and the spins along c, the gap is 1.25 eV. The shifts are those of like states in self-consistent r²SCAN+U, at the edges' k-points and others near them in energy. That run has a U of 4 eV, starts from the collinear filling of the d orbitals, and tries no other. These values with the coupling are unsure, since on Ru the coupling may be strong enough to reorder a shell or to bring another level to the gap, which such shifts would miss.", "The remaining notes are on the crystal's structure and ground state.", "The ground state leaves out spin–orbit coupling, which is strong on Ru, and can change or remove the moments, and with them the order and any gap."]}, "run_times": {"this_property": ["Our DFT code, r²SCAN single point with band energies (9 atoms, 7×7×7 k-mesh, bands at 2 k-points, spin-polarised): 23 s on 4 vCPUs (AMD EPYC)."]}}